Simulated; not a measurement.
{"formula": "Ag5MnSe5", "space_group": "C2/m", "property": "orbital make-up of the electronic states", "method": {"name": "r²SCAN, with Löwdin's projections of the states", "program": "our DFT code", "known_error": "In our tests on 61 crystals, our DFT code and VASP agreed within 0.05 eV on a centre and 1 point on a share nine times in ten, but another choice of orbitals often changes a share by 10 to 60% of itself, and typically moves a centre by 0.1 eV, or by 0.3 for an early metal's d and 0.7 for a metal's p."}, "notes": ["Our DFT code projects the states on free atoms' orbitals, made orthogonal by Löwdin's method, and our own script averages over energy, so counts and shares are approximate.", "A shell's centre is the mean energy of the middle 80% of its filled states, over all its element's atoms, and its marks are the means around their 10% and 90% points. Its count includes its share of the bonds, so a formally empty shell has one too.", "Energies are from the Fermi level, and states are counted down to −12 eV, or −17 for Se 4p. A shell may have gaps between its marks, so its centre is a mean and needn't be a level. Weight in a distant band can pull a mark far out, and the centre too.", "Densities of states are of both spins, and are converged to about 5%, except beside narrow peaks and in dips. Those at the Fermi level are averaged over about 0.1 eV, so beside a steep edge they take in its tail.", "The rest of the states lies in shells that aren't named, such as most elements' outer s, or in no orbital, as between the atoms. Most metals' empty p shells aren't projected on, so their neighbours' counts and shares take in part of that weight.", "These states are calculated without spin–orbit coupling, which would split Se 4p.", "The remaining notes are on the crystal's structure and ground state.", "r²SCAN can give a metal moments that are too large, or that the real one lacks, and can choose the wrong order."], "values": {"filled_shells": {"Ag 4d": {"electrons_per_atom": 9.8, "centre_eV": -4.14, "lower_mark_eV": -5.3, "upper_mark_eV": -2.7}, "Mn 3d": {"electrons_per_atom": 5.3, "centre_eV": -3.46, "lower_mark_eV": -4.8, "upper_mark_eV": -1.8}, "Se 4p": {"electrons_per_atom": 4.8, "centre_eV": -3.2, "lower_mark_eV": -5.6, "upper_mark_eV": -0.8}}, "states_at_the_fermi_level_per_eV_per_atom": 0.37, "mean_states_per_eV_per_atom_in_ranges_from_the_fermi_level": {"−1.5 to 0 eV": 0.49, "−0.3 to 0 eV": 0.37, "0 to 0.3 eV": 0.34, "0 to 1.5 eV": 0.2}, "shares_at_the_fermi_level_percent": {"Se 4p": 67, "Ag 4d": 19, "Mn 3d": 6, "the rest": 8}, "states_at_the_fermi_level_per_eV_per_atom_of_its_element": {"Ag 4d": 0.15, "Mn 3d": 0.25, "Se 4p": 0.54}}, "structure": {"cell": {"a": 12.353, "b": 5.321, "c": 7.586, "beta": 107.92}, "sites": [["Ag", "2a", 0, 0, 0], ["Ag", "4i", 0.3381, 0, 0.6803], ["Ag", "4i", 0.3476, 0, 0.1547], ["Mn", "2c", 0, 0, 0.5], ["Se", "2d", 0, 0.5, 0.5], ["Se", "4i", 0.1446, 0, 0.3248], ["Se", "4i", 0.1672, 0, 0.8321]], "relaxed_in": "r²SCAN", "starting_structure": "a calculated one from the Alexandria database"}, "ground_state": {"method": "r²SCAN", "program": "our DFT code", "energy_above_hull_meV_per_atom": 59, "magnetic_order": "antiferromagnetic"}, "notes_on_the_results": {"notes": ["Within 1.5 eV of the Fermi level the density of states, per eV and atom and averaged over about 0.1 eV, is highest (0.76) at −1.30 eV. Within 1.5 eV of the Fermi level it is lowest (0.023) at +1.10 eV."]}, "run_times": {"this_property": ["Our DFT code, r²SCAN single point with density of states (22 atoms, 105 k-points, 702-point k-mesh for the density of states, spin-polarised): 7.1 min on 16 vCPUs (Intel Xeon)."]}}